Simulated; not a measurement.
{"property": "adsorption energy", "adsorbate": "Al(NMe2)3", "adsorbate_name": "tris(dimethylamido)aluminium", "adsorbate_formula": "C6H18AlN3", "surface": "bare Rh(111)", "series": ["Adsorption of compounds of Al on bare Rh(111), changing the ligands", "Adsorption of Al(NMe2)3 on the close-packed faces of bare metals, changing the metal"], "definition": "The energy of the slab with one adsorbate, less those of the relaxed clean slab and the free adsorbate, so that a negative one means binding. It has no zero-point, thermal or spin–orbit term.", "method": "Plane-wave PAW DFT, with a dipole correction and Gaussian smearing of 0.2 eV, extrapolated to none. r²SCAN+rVV10 relaxed the slabs at a cutoff of 570 eV with a shifted 2×2 mesh, and their energies are single points with a Γ-centred 3×3 mesh. rev-vdW-DF2 and vdW-DF2 each relaxed the lowest structure and its references again, with no search of its own (so a looser form may be lower in it) and with the slab scaled to its own lattice, at 510 eV (570 for vdW-DF2). The free adsorbate is in a box, at Γ with 0.01 eV of smearing, relaxed from a conformer that the learned potential OrbMol chose. The DFT code's cutoffs are the middle of a smooth edge, and its single points have its search for lower electronic states. The slab's runs have no spin, though r²SCAN+rVV10 would lower the clean one's free energy at this smearing by 0.10 eV by making it magnetic, which is probably an artefact.", "slab": "The slab was cut from the bulk crystal, with 4 atomic layers. The lowest 2 are held at the bulk's places. Its cell has 64 Rh, and one adsorbate on one side, which is 1.01 per nm².", "search": "The learned potential PET-MAD with D3 and another learned potential proposed poses from 240 starts and 48 further moves. DFT took a few steps in 9 trials, and went on to relax 3. The search was for the whole molecule, and didn't look for its reactions, whose products may lie much lower. Starts were put in contact, so a barrier may lie between the gas and a structure here.", "known_errors": "Against 16 measured energies of NH₃ and small organic molecules on Cu, Ag, Au and Pt, r²SCAN+rVV10 failed our check. It missed them by 0.22 eV on average (31% of their mean), always binding too strongly, and changes between like cases by 0.22 eV (42%). The other methods' errors in the energies were 11% in rev-vdW-DF2, 34% in vdW-DF2 and 55% in RPBE (4 cases). None of those adsorbates had Al. Against the RPA on its own structures, on Cu, Ru, Mo and TiN, r²SCAN+rVV10 bound molecules more strongly by 0.42 eV on average (44%, in 38 cases), and atoms and radicals by 0.45 eV (12%, in 17). rev-vdW-DF2 did so by 21% and 13%. In 70 random cases, two searches that were at least as thorough as this one differed by over 0.05 eV in five (by up to 1.2 eV, or about 50%), and in a sixth only one of them found a minimum with the molecule whole. So a lower structure is missed in a few per cent or more. In 25 cases, 1.3 to 2 times the area moved the energy by 0.02 eV on average (1%), and 0.19 at most. On ten metallic faces two more held layers moved CO's and O's energies by 0.06 eV on average (2%), and by 0.13 at most.", "notes": ["The energies count from a single molecule, but its vapour can be largely dimers or larger clusters, from which it would bind less strongly."], "adsorption_energy_eV": {"r²SCAN+rVV10": -3.85, "rev-vdW-DF2": -3.24, "vdW-DF2": -1.98}, "agreement": "The 3 functionals agree on the sign. They span 1.87 eV, or 49% of r²SCAN+rVV10's value.", "log10_of_the_desorption_rate_per_s": {"about": "Only an estimate, which takes the binding energy for the barrier. Its prefactor of 1e16 per second is assumed, and could be off by two or three powers of ten. Each 0.1 eV of error in the energy is about another, and r²SCAN+rVV10 mostly binds too strongly, so the true rate is probably higher, and may lie outside the range. A reaction may come first.", "150 °C": {"r²SCAN+rVV10": -30, "range_over_the_functionals": [-30, -8]}, "300 °C": {"r²SCAN+rVV10": -18, "range_over_the_functionals": [-18, -1]}}, "in_r²SCAN+rVV10": {"geometry": {"about": "A bond here is a distance within 0.4 Å of the sum of two covalent radii, or 0.3 Å with H.", "binding": "Its Al is bonded to 3 Rh of the surface; 3 of its N are each bonded to 1 Rh of the surface.", "bonds_to_the_surface": {"adsorbate Al (which had bonds to 3 N) to surface Rh": {"ang": [2.5, 2.5, 2.5], "bond_index_ICOBI": [0.27, 0.27, 0.27]}, "adsorbate N (which had bonds to 2 C and 1 Al) to surface Rh": {"ang": [2.22, 2.23, 2.23], "bond_index_ICOBI": [0.34, 0.33, 0.33]}}, "height_of_its_lowest_Al_over_the_outermost_Rh_ang": 2.04, "its_most_changed_bonds_free_and_adsorbed_ang": {"Al–N": [[1.777, 1.899], [1.777, 1.899], [1.777, 1.899]], "C–N": [[1.447, 1.468], [1.447, 1.468], [1.447, 1.468], [1.447, 1.468]]}, "largest_move_in_the_slab_but_for_H_ang": {"Rh": 0.2}, "shortest_distance_to_its_periodic_images_ang": 3.29}, "parts_of_the_energy_eV": {"straining_the_slab": 0.44, "straining_the_adsorbate": 1.5, "between_its_periodic_images_without_the_slab": -0.04, "joining_the_two_in_those_shapes": -5.75}, "rVV10's_term_within_the_whole_eV": -1.24, "bader_charges_e": {"net_on_the_adsorbate's_atoms": 0.53, "at_its_closest_bonds_before_and_after": {"adsorbate Al (which had bonds to 3 N)": [2.46, 2.44], "adsorbate N (which had bonds to 2 C and 1 Al)": [-1.51, -1.32], "surface Rh": [-0.06, -0.11]}}, "dipole_of_the_free_adsorbate_debye": 0.0, "work_function_clean_and_covered_eV": [5.23, 3.33], "d_band_centre_of_the_clean_site_from_the_fermi_level_eV": {"Rh": -1.91}, "other_relaxed_structures": [{"binding": "Its Al is bonded to 3 Rh of the surface; 3 of its N are each bonded to 1 Rh of the surface.", "closest_bonds": ["adsorbate Al (which had bonds to 3 N) to surface Rh, 2.50 Å", "adsorbate Al (which had bonds to 3 N) to surface Rh, 2.51 Å"], "energy_from_the_same_zero_eV": -3.82}, {"binding": "Its Al is bonded to 1 Rh of the surface; 2 of its N are each bonded to 1 Rh of the surface.", "closest_bonds": ["adsorbate Al (which had bonds to 3 N) to surface Rh, 2.50 Å", "adsorbate N (which had bonds to 2 C and 1 Al) to surface Rh, 2.13 Å"], "energy_from_the_same_zero_eV": -3.77}], "structure": {"about": "In Å, from the slab's nearest atom, with z along the outward normal.", "cell_ang": [[10.714, 0.0, 0.0], [-5.357, 9.279, 0.0], [0.0, 0.0, 30.0]], "adsorbate": ["Al -1.43 0.83 1.88", "C 0.22 -1.49 2.72", "N 0.19 -0.11 2.21", "C 1.40 0.53 2.72", "H 0.13 -1.50 3.82", "H -0.55 -2.11 2.28", "H 1.19 -1.95 2.45", "H 1.57 1.51 2.28", "H 2.28 -0.08 2.46", "H 1.36 0.62 3.82", "C -3.11 -1.48 2.71", "N -3.05 -0.10 2.21", "C -4.27 0.55 2.71", "H -4.08 -1.93 2.45", "H -3.01 -1.50 3.81", "H -2.34 -2.11 2.27", "H -4.23 0.64 3.81", "H -4.41 1.53 2.27", "H -5.15 -0.05 2.44", "C -2.59 3.43 2.72", "N -1.43 2.70 2.21", "C -0.25 3.42 2.71", "H -3.52 3.08 2.28", "H -2.50 4.50 2.45", "H -2.65 3.35 3.81", "H 0.67 3.06 2.27", "H -0.19 3.35 3.80", "H -0.33 4.48 2.44"], "nearest_atoms_of_the_slab": ["Rh 0.00 0.00 0.00", "Rh -2.85 0.01 -0.01", "Rh -1.43 2.46 -0.01", "Rh 1.28 2.38 -0.20", "Rh -4.14 2.39 -0.20", "Rh -1.43 -2.30 -0.20", "Rh -0.08 4.71 -0.20", "Rh -5.47 0.05 -0.20", "Rh -4.12 -2.29 -0.20", "Rh 1.27 -2.29 -0.19", "Rh -2.78 4.72 -0.20", "Rh 2.62 0.05 -0.19", "Rh -2.76 -4.59 -0.19", "Rh -5.46 4.69 -0.19", "Rh 3.93 2.38 -0.19", "Rh -6.78 -2.27 -0.19"]}}, "as_the_other_functionals_relaxed_it": {"rev-vdW-DF2": {"lattice_longer_by_percent": 0.6, "bond_from_its_Al_to_Rh_ang": 2.52}, "vdW-DF2": {"lattice_longer_by_percent": 4.3, "bond_from_its_Al_to_Rh_ang": 2.61}}, "orbital_levels_from_the_vacuum_eV": {"about": "An empty level within 1.2 eV of the vacuum is left out.", "r²SCAN+rVV10": {"free_adsorbate": {"highest_filled": -4.85}}}, "runs_below": "They are those on the slab with its adsorbate, and any that ran out of memory. The references' had like inputs, and are left out with their warnings. The first steps were stopped after six on purpose, which the DFT code can call a failure.", "run_times": ["run in the DFT code that needed more memory: 45 s on 8 vCPUs (AMD EPYC).", "relaxations with a learned potential, and not DFT (92 atoms): 49 s on one shared H100.", "search for poses with the learned potential PET-MAD-S 1.6.0 and D3 (92 atoms): 1,239 s on 16 vCPUs (Intel Xeon).", "r²SCAN+rVV10 first steps from several poses in the DFT code, 3 runs (92 atoms): 277 to 3,309 s each on 8 vCPUs (AMD EPYC, Intel Xeon).", "r²SCAN+rVV10 relaxation, 2 runs (92 atoms): 101 to 107 s each on 8 vCPUs (AMD EPYC).", "r²SCAN+rVV10 single point, 3 runs (92 atoms): 986 to 1,244 s each on 8 vCPUs (Intel Xeon).", "rev-vdW-DF2 relaxation (92 atoms): 318 s on 8 vCPUs (Intel Xeon).", "rev-vdW-DF2 single point (92 atoms): 256 s on 8 vCPUs (Intel Xeon).", "vdW-DF2 relaxation (92 atoms): 353 s on 8 vCPUs (AMD EPYC).", "vdW-DF2 single point (92 atoms): 181 s on 16 vCPUs (Intel Xeon)."]}